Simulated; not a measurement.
{"formula": "Cr2MnB2", "space_group": "P4/mbm", "property": "magnetic moments under pressure", "method": {"name": "r²SCAN, from cells of slightly less and more volume with the shape and atoms relaxed, at 0 K", "program": "dft", "known_error": "In our tests of r²SCAN on three strongly magnetic metals, the net moment's fall with pressure was within 12% of the measured one in two of them, but three times too small in YFe₂, and in 29 crystals whose d ln m/d ln V was 1 or more, another meta-GGA found no magnetic order in half, and typically differed by a factor of two in the rest."}, "notes": ["The remaining notes are on the crystal's structure and ground state.", "r²SCAN puts the magnetic metals Cr, Fe and Co too low in energy beside many of their compounds, so one that has been made can seem unstable, most of all where that element is among its competing phases.", "r²SCAN can give a metal moments that are too large, or that the real one lacks, and can choose the wrong order."], "values": {"log_moment_slope_with_log_volume": 3.74, "hydrostatic_bulk_modulus_GPa": 235}, "structure": {"cell": {"a": 5.533, "c": 2.934}, "sites": [["Cr", "4g", 0.1765, 0.6765, 0], ["Mn", "2b", 0, 0, 0.5], ["B", "4h", 0.3858, 0.8858, 0.5]], "relaxed_in": "r²SCAN", "starting_structure": "a calculated one from the Alexandria database"}, "ground_state": {"method": "r²SCAN", "program": "dft", "energy_above_hull_meV_per_atom": 10, "magnetic_order": "antiferromagnetic"}, "notes_on_the_results": {"notes": ["With 2% less and more volume (steps of 0.02 in ln V), and the shape and atoms relaxed, in the same magnetic order, the pressure changes by +4.95 and −4.45 GPa, which is a bulk modulus of 235 GPa. Each 1% of volume changes a by 0.35% and c by 0.30%.", "The integral of the spin density's size, which is 0.82 μB per atom, changes by −7.51% when squeezed and by +7.47% when stretched, so d ln m/d ln V is 3.74."]}, "run_times": {"this_property": ["r²SCAN relaxation in a fixed cell, 6 runs (20 atoms, 500 k-points, spin-polarised): from 45 s (2 steps) to 69 s (4 steps) on 16 vCPUs (AMD EPYC), summing to 5.6 min."]}}